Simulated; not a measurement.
{"material": "amorphous SiO₂/largely crystalline HfO₂ with an oxide layer of 75% Al and 25% Ca", "family": "dipole layers between amorphous silica and largely crystalline hafnia", "design": {"dopant": "Ca", "codopant": "Al", "share": 75}, "added_cations_1e14_per_cm2": {"Al": 5.44, "Ca": 1.81}, "method": "Learned potentials made this structure. NEP89 quenched the two films, and PET-MAD relaxed them, and then, with every mass set to 25 u, melted the middle of the stack at 5000 K, held it at 3200 K for 4.5 ps, cooled it to 1400 K in 9 ps and then to 100 K, and relaxed it. r²SCAN at 500 eV (PAW, Γ point, dipole correction) then relaxed it for up to 12 steps, towards 0.12 eV/Å. Atoms tagged 0 stayed where the potentials put them, and those tagged 2 moved as one body. The undoped stacks' and crystalline oxides' values were calculated beforehand in the DFT code, with the same PAW files. A threshold shift is the vacuum step of a blank, which is the same stack with a layer of HfO₂, less this stack's.", "check_against_measurements": "This method missed its check: for six elements, differences between mean shifts were 0.32 V off, where 0.25 was allowed and predicting no change gives 0.44. That supports a large change's direction, and not its size. The other quantities are unchecked. Measured with Al alone, in other stacks: +40 mV for each 10¹⁴/cm² (Suarez-Segovia et al., IEEE Electron Device Letters), and +0.12 V for 0.56 nm of its oxide (Zheng et al., IEEE Transactions on Electron Devices, 2022). No measured shift was compared for Ca.", "limits": "There is no silicon channel, gate metal or fixed charge, and the layer was put at the interface by hand. The potentials have no explicit long-range electrostatics. PET-MAD's energies favour large dipoles more than r²SCAN's do, so it probably exaggerates differences between layers. The slab's free faces can set its gap. The melt's height is fixed by an assumed volume for each oxide, which the added thickness mostly repeats.", "note": "This is one small glass. Its step scatters from glass to glass by 0.6 to 1.2 V, depending on the layer, so only the mean of many is a prediction. A state's shares are as the DFT code divides it among the atoms, and another division would give other shares.", "zero_of_the_shifts": "The blank only adds HfO₂ to HfO₂, which should shift nothing, yet its vacuum step lies 0.26 ± 0.05 V from that of the stack with no layer, for an unknown cause. So the zero of these shifts is unsure by about that much, and those from the blank were mostly more negative than the measured ones. This layer's mean shift is negative from the blank and positive from the stack with no layer, so the calculation doesn't show which way it moves a threshold.", "threshold_shift_of_all_cells_V": {"mean": -0.211, "standard_error": 0.076, "cells": 126, "mean_from_the_stack_with_no_layer": 0.06}, "r2SCAN": {"vacuum_step_hafnia_less_silica_eV": -1.666, "slab_gap_eV": 3.985, "highest_filled_state_shares": {"O": 0.95, "Si": 0.01, "Hf": 0.01, "Al": 0.03, "Ca": 0.0}, "lowest_empty_state_shares": {"O": 0.4, "Si": 0.0, "Hf": 0.6, "Al": 0.0, "Ca": 0.0}, "threshold_shift_V": 0.327, "largest_force_left_eV_per_angstrom": 0.065, "dopants": {"Al": {"effective_coordination_number": 4.19, "oxygen_bond_angstrom": 1.792, "share_of_its_oxygens_on_Si": 0.41, "share_of_its_oxygens_on_Hf": 0.59}, "Ca": {"effective_coordination_number": 3.67, "oxygen_bond_angstrom": 2.324, "share_of_its_oxygens_on_Si": 0.56, "share_of_its_oxygens_on_Hf": 0.33}}, "Si_O_Si_bridges": 42, "oxygens_on_one_Si": 12, "O_O_bonds": 0}, "structure_from_the_learned_potentials": {"cell_angstrom": [10.5, 10.5, 29.0], "elements": "O Si O O O O Si O O O Si O O O Si O O Si O Si O Si O O O Si O Si Si O Si Si O O O O Si O O O O O Si O O O O O Si Si Si Si O O O O O O O O Si O O Si Si Si O O Si O Si O Hf O O O Hf Hf Hf O O O Hf Hf O O O Hf Hf O O Hf O O O O Hf O O Hf Hf Hf O O O O O O Hf O Hf O O O O O Hf O Hf Hf O Hf O Hf O O O O O O Hf O Hf O O O O O Hf Hf O O O O Al Ca O O O O O O O O Al Al O Al Al O Ca Al O", "tags": "1010111101100101101110101000101111011100001000010010101001000001011011002222222111221221121211111221122211222111212121212121212122112212121112111111111111111111111", "positions_angstrom": [[6.179, 2.713, 13.982], [9.276, 6.598, 9.139], [10.349, 0.226, 13.285], [2.996, 5.014, 5.422], [6.583, 1.767, 11.471], [0.797, 6.723, 12.443], [1.646, 5.237, 12.313], [6.564, 0.139, 13.545], [1.563, 6.036, 7.153], [8.953, 6.37, 10.71], [9.613, 1.052, 12.062], [9.256, 2.443, 7.707], [2.486, 1.594, 9.147], [9.574, 8.409, 14.026], [8.118, 1.306, 7.596], [8.58, 0.173, 11.131], [8.882, 5.722, 13.239], [5.619, 5.34, 8.693], [4.056, 1.04, 11.115], [4.393, 9.991, 10.686], [0.366, 9.75, 15.873], [3.418, 9.474, 7.676], [3.6, 2.021, 13.452], [8.483, 7.932, 8.621], [7.047, 7.681, 14.36], [4.455, 5.193, 6.125], [5.246, 6.572, 5.763], [1.819, 4.564, 6.49], [4.606, 2.691, 14.562], [4.248, 5.209, 7.783], [5.717, 6.604, 14.428], [1.333, 2.457, 10.028], [9.543, 6.034, 15.824], [2.318, 3.051, 11.21], [0.328, 7.123, 9.086], [4.707, 3.626, 11.834], [9.879, 9.854, 14.629], [3.132, 5.738, 11.809], [0.644, 3.569, 8.994], [4.739, 2.2, 7.839], [10.146, 8.079, 6.712], [4.772, 8.794, 7.101], [9.866, 5.922, 11.971], [6.522, 4.073, 8.174], [7.016, 1.912, 6.562], [3.622, 9.763, 9.279], [6.17, 6.789, 8.221], [6.023, 9.942, 10.392], [5.922, 2.996, 7.083], [5.887, 7.631, 6.848], [7.127, 0.611, 10.463], [8.675, 8.676, 7.195], [3.912, 8.987, 11.804], [8.685, 10.321, 7.244], [0.181, 1.667, 10.953], [0.257, 4.085, 6.387], [2.465, 3.141, 7.011], [0.303, 4.634, 11.526], [2.119, 8.528, 7.53], [7.323, 1.287, 9.01], [10.026, 3.853, 7.84], [3.101, 0.407, 6.943], [5.366, 3.873, 5.823], [4.705, 5.228, 11.735], [0.922, 7.451, 7.592], [6.95, 1.615, 13.038], [5.586, 5.89, 12.946], [9.201, 5.213, 8.24], [3.674, 2.38, 11.865], [5.358, 5.507, 10.276], [3.167, 1.871, 7.691], [7.318, 8.254, 6.358], [9.858, 2.416, 22.048], [8.503, 9.42, 23.509], [3.252, 5.916, 23.518], [8.502, 5.915, 23.51], [9.871, 5.915, 22.041], [7.201, 4.163, 23.147], [9.87, 9.417, 22.04], [3.116, 9.435, 15.582], [4.454, 1.735, 15.865], [9.745, 9.468, 19.845], [1.956, 7.666, 23.148], [7.208, 7.666, 23.14], [1.595, 3.945, 16.558], [8.444, 0.68, 21.558], [6.053, 2.418, 23.576], [0.524, 2.571, 17.496], [8.52, 7.78, 19.445], [3.194, 4.158, 21.567], [7.068, 4.667, 18.363], [1.948, 0.668, 23.155], [1.93, 5.782, 18.953], [4.446, 9.186, 19.834], [9.274, 5.944, 19.974], [7.196, 2.597, 16.53], [5.845, 9.288, 18.205], [0.8, 2.416, 23.578], [5.723, 4.164, 21.763], [5.845, 2.356, 17.966], [3.2, 4.229, 19.422], [4.618, 5.916, 22.046], [0.475, 4.164, 21.765], [6.063, 5.921, 23.568], [1.907, 2.623, 19.212], [9.903, 7.731, 17.942], [3.207, 7.668, 21.564], [5.722, 0.67, 21.764], [4.606, 2.417, 22.055], [4.452, 0.53, 18.009], [2.967, 0.856, 19.419], [4.389, 5.974, 19.86], [6.064, 9.415, 23.57], [9.724, 2.321, 15.984], [5.733, 7.668, 21.752], [7.099, 0.504, 17.798], [7.201, 0.669, 23.147], [9.678, 2.358, 19.93], [4.618, 9.418, 22.048], [0.516, 9.512, 17.921], [3.244, 2.419, 23.536], [3.044, 7.675, 19.354], [8.445, 4.157, 21.559], [8.599, 4.06, 19.462], [0.811, 5.92, 23.572], [1.915, 9.578, 19.477], [3.252, 9.419, 23.52], [4.39, 2.395, 19.903], [0.474, 0.67, 21.764], [3.193, 0.68, 21.569], [5.702, 5.833, 17.658], [6.247, 5.701, 15.703], [1.95, 4.163, 23.154], [8.495, 2.418, 23.527], [2.132, 6.337, 15.818], [0.485, 7.667, 21.755], [7.165, 2.389, 19.49], [8.458, 7.668, 21.554], [8.348, 0.674, 19.495], [0.56, 6.072, 17.235], [1.873, 7.963, 17.577], [0.81, 9.413, 23.571], [4.528, 4.085, 17.869], [7.233, 9.433, 19.716], [2.486, 4.686, 15.23], [8.41, 3.984, 15.144], [8.417, 10.359, 15.324], [6.884, 7.406, 18.282], [1.944, 0.803, 17.43], [4.33, 7.534, 17.659], [8.584, 2.021, 12.993], [4.299, 7.278, 14.762], [9.656, 0.707, 17.877], [5.894, 9.321, 16.227], [8.394, 1.217, 16.556], [6.849, 9.488, 14.818], [1.724, 4.493, 13.704], [8.816, 6.96, 14.506], [3.217, 7.784, 16.216], [4.121, 4.164, 14.954], [2.67, 8.339, 13.318], [3.447, 0.401, 16.434], [10.045, 4.308, 18.037]]}, "structure_after_r2SCAN": {"cell_angstrom": [10.5, 10.5, 29.0], "elements": "O Si O O O O Si O O O Si O O O Si O O Si O Si O Si O O O Si O Si Si O Si Si O O O O Si O O O O O Si O O O O O Si Si Si Si O O O O O O O O Si O O Si Si Si O O Si O Si O Hf O O O Hf Hf Hf O O O Hf Hf O O O Hf Hf O O Hf O O O O Hf O O Hf Hf Hf O O O O O O Hf O Hf O O O O O Hf O Hf Hf O Hf O Hf O O O O O O Hf O Hf O O O O O Hf Hf O O O O Al Ca O O O O O O O O Al Al O Al Al O Ca Al O", "tags": "1010111101100101101110101000101111011100001000010010101001000001011011002222222111221221121211111221122211222111212121212121212122112212121112111111111111111111111", "positions_angstrom": [[6.333, 2.752, 13.847], [9.276, 6.598, 9.139], [10.505, 0.138, 13.098], [2.996, 5.014, 5.422], [6.675, 1.775, 11.403], [0.868, 6.625, 12.359], [1.696, 5.121, 12.26], [6.694, 0.15, 13.442], [1.563, 6.036, 7.153], [8.974, 6.345, 10.703], [9.697, 0.987, 11.957], [9.256, 2.443, 7.707], [2.486, 1.594, 9.147], [9.788, 8.312, 13.88], [8.118, 1.306, 7.596], [8.629, 0.115, 11.063], [8.978, 5.632, 13.186], [5.619, 5.34, 8.693], [4.11, 1.026, 11.064], [4.43, 9.97, 10.666], [0.636, 9.698, 15.643], [3.418, 9.474, 7.676], [3.715, 2.008, 13.405], [8.483, 7.932, 8.621], [7.242, 7.666, 14.186], [4.455, 5.193, 6.125], [5.246, 6.572, 5.763], [1.819, 4.564, 6.49], [4.783, 2.726, 14.426], [4.248, 5.209, 7.783], [5.913, 6.588, 14.284], [1.357, 2.467, 10.006], [9.777, 5.995, 15.684], [2.355, 3.048, 11.202], [0.328, 7.123, 9.086], [4.776, 3.587, 11.743], [10.096, 9.768, 14.448], [3.198, 5.678, 11.846], [0.644, 3.569, 8.994], [4.739, 2.2, 7.839], [10.146, 8.079, 6.712], [4.772, 8.794, 7.101], [9.932, 5.85, 11.905], [6.522, 4.073, 8.174], [7.016, 1.912, 6.562], [3.622, 9.763, 9.279], [6.17, 6.789, 8.221], [6.059, 9.909, 10.375], [5.922, 2.996, 7.083], [5.887, 7.631, 6.848], [7.166, 0.571, 10.437], [8.675, 8.676, 7.195], [3.958, 8.962, 11.776], [8.685, 10.321, 7.244], [0.229, 1.627, 10.862], [0.257, 4.085, 6.387], [2.465, 3.141, 7.011], [0.338, 4.545, 11.465], [2.119, 8.528, 7.53], [7.323, 1.287, 9.01], [10.026, 3.853, 7.84], [3.101, 0.407, 6.943], [5.366, 3.873, 5.823], [4.775, 5.191, 11.714], [0.922, 7.451, 7.592], [7.082, 1.624, 12.95], [5.749, 5.846, 12.832], [9.201, 5.213, 8.24], [3.732, 2.359, 11.815], [5.363, 5.524, 10.253], [3.167, 1.871, 7.691], [7.318, 8.254, 6.358], [10.251, 2.39, 21.771], [8.896, 9.394, 23.232], [3.646, 5.889, 23.242], [8.896, 5.889, 23.233], [10.264, 5.888, 21.765], [7.594, 4.137, 22.871], [10.264, 9.391, 21.763], [3.342, 9.422, 15.414], [4.723, 1.785, 15.744], [10.107, 9.441, 19.585], [2.349, 7.639, 22.872], [7.601, 7.64, 22.863], [1.958, 3.908, 16.486], [8.838, 0.654, 21.282], [6.446, 2.392, 23.3], [0.814, 2.53, 17.342], [8.848, 7.761, 19.186], [3.588, 4.132, 21.291], [7.355, 4.622, 18.148], [2.341, 0.642, 22.879], [2.25, 5.784, 18.784], [4.8, 9.16, 19.608], [9.637, 5.928, 19.686], [7.541, 2.576, 16.297], [6.161, 9.267, 17.999], [1.194, 2.39, 23.301], [6.117, 4.137, 21.487], [6.164, 2.35, 17.724], [3.503, 4.199, 19.146], [5.012, 5.89, 21.769], [0.868, 4.137, 21.488], [6.456, 5.895, 23.291], [2.242, 2.588, 19.037], [10.181, 7.75, 17.665], [3.6, 7.642, 21.287], [6.116, 0.644, 21.487], [4.999, 2.391, 21.778], [4.754, 0.479, 17.788], [3.307, 0.835, 19.192], [4.772, 5.928, 19.571], [6.457, 9.388, 23.293], [10.078, 2.263, 15.777], [6.126, 7.641, 21.475], [7.391, 0.486, 17.561], [7.594, 0.642, 22.87], [10.052, 2.337, 19.608], [5.011, 9.391, 21.771], [0.845, 9.505, 17.695], [3.637, 2.393, 23.26], [3.352, 7.657, 19.126], [8.838, 4.131, 21.283], [8.915, 4.04, 19.201], [1.204, 5.893, 23.296], [2.269, 9.556, 19.251], [3.645, 9.393, 23.243], [4.757, 2.373, 19.63], [0.868, 0.644, 21.488], [3.586, 0.653, 21.292], [5.97, 5.818, 17.53], [6.46, 5.713, 15.557], [2.343, 4.137, 22.878], [8.888, 2.392, 23.251], [2.327, 6.341, 15.599], [0.878, 7.64, 21.478], [7.516, 2.359, 19.251], [8.851, 7.642, 21.278], [8.669, 0.649, 19.236], [0.802, 6.074, 17.055], [2.153, 7.926, 17.388], [1.204, 9.387, 23.294], [4.821, 4.055, 17.608], [7.583, 9.418, 19.488], [2.668, 4.667, 15.083], [8.797, 3.915, 14.92], [8.65, 10.298, 15.125], [7.193, 7.388, 18.074], [2.236, 0.787, 17.226], [4.608, 7.519, 17.446], [8.722, 1.978, 12.91], [4.501, 7.272, 14.592], [9.946, 0.647, 17.624], [6.114, 9.306, 16.036], [8.704, 1.186, 16.319], [7.056, 9.46, 14.635], [1.732, 4.392, 13.666], [8.971, 6.91, 14.41], [3.475, 7.772, 16.028], [4.296, 4.212, 14.734], [2.7, 8.212, 13.228], [3.749, 0.38, 16.23], [10.33, 4.292, 17.781]]}, "run_times": ["melt and quench of 2 cells with the learned potential PET-MAD, 64 runs (163 atoms): 1,989 to 5,285 s each on 4 vCPUs (AMD EPYC, Intel Xeon).", "r²SCAN relaxation, 127 runs (163 atoms): 100 to 832 s each on 16 vCPUs (AMD EPYC, Intel Xeon).", "HSE06 single point, 4 runs (163 atoms): 403 to 799 s each on 16 vCPUs (AMD EPYC, Intel Xeon)."]}